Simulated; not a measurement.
{"formula": "Cs2SrCaBi2", "space_group": "P-4m2", "property": "refractive index and optical absorption", "method": {"name": "r²SCAN+rVV10 by independent particles, moved to HSE06's gap, without excitons, local fields, phonons or spin–orbit coupling", "program": "dft", "known_error": "In our tests on 54 crystals with direct gaps over 1.2 eV, it missed the refractive index measured below the gap by 3% on average, while Abbe numbers were about a quarter too high, and absorption near the edge was often only half the measured."}, "notes": ["If p, d or f levels of Bi form a band edge, spin–orbit coupling mixes them, which can brighten a weak or forbidden transition, though not one that parity forbids, and can shrink the spread between polarisations.", "The onsets share the error of HSE06's gap. In our tests on 56 compounds of Tl, Pb or Bi, HSE06 without spin–orbit coupling missed the measured gap by 0.5 eV on average, and was usually too wide.", "The remaining notes are on the crystal's structure and ground state.", "Without spin–orbit coupling, the gap in r²SCAN+rVV10 of a compound of Pb, Bi or Po can be far wider than the real one, as it is in PbTe and Bi₂Te₃.", "With spin–orbit coupling a gap in r²SCAN+rVV10 is usually too narrow, so it needn't be nearer the real one than the gap without."], "caution": "Some of these results are doubtful; see the notes after them.", "structure": {"cell": {"a": 5.61, "c": 8.922}, "sites": [["Cs", "2g", 0, 0.5, 0.3667], ["Sr", "1a", 0, 0, 0], ["Ca", "1b", 0.5, 0.5, 0], ["Bi", "2g", 0, 0.5, 0.8041]], "relaxed_in": "r²SCAN+rVV10", "starting_structure": "a calculated one from the Open Quantum Materials Database"}, "values": {"refractive_index_at_long_wavelengths": 2.58, "electronic_permittivity": 6.67, "refractive_index_at_589_nm": 3.28, "refractive_index_at_589_nm_by_polarisation": {"across c": 3.22, "along c": 3.39}, "birefringence_at_long_wavelengths": 0.002, "birefringence_at_589_nm": 0.163, "abbe_number": null, "onset_of_direct_absorption_at_1_per_μm_eV": 1.84, "onset_above_band_gap_eV": 0.28, "onset_of_direct_absorption_at_10_per_μm_eV": 2.27, "direct_absorption_at_589_nm_per_μm": 3.8, "efficiency_of_an_ideal_solar_cell_0.5_μm_thick_by_direct_absorption_percent": 21.4}, "ground_state": {"method": "r²SCAN+rVV10", "program": "dft", "energy_above_hull_meV_per_atom": 8, "magnetic_order": "none"}, "notes_on_the_results": {"notes": ["Every transition is moved up by 0.17 eV, which makes the least direct gap 1.64 eV, as in HSE06. The band gap in HSE06 is 1.56 eV, and without phonons nothing is absorbed between the two.", "The transition across r²SCAN+rVV10's least direct gap, at Γ, is weak: its Kane energy 2|p|²/m is 0.13 eV, as a mean over polarisations (0.19 across c and 0.00 along c). That is summed over the 2 transitions within about 0.03 eV of the lowest. The first transition at that point whose mean Kane energy is 1 eV or more lies 0.17 eV higher.", "Some polarisation reaches 1 per μm at 1.83 eV, and at 1.97 eV all of them do, a spread of 0.14 eV. By axis, it is first reached at 1.83 eV across c and 1.97 eV along c.", "Up to 9 eV, the mean ε₂, smoothed by 0.1 eV, has a peak of 12 at 3.2 eV.", "Light of 589 nm lies above the direct gap, so the index there is the real part of a complex one, which we haven't tested and which can change fast with the wavelength. The mean index rises by 0.4227 from 656 to 486 nm, for an Abbe number of 5.4, which doesn't count, since the crystal absorbs at or near those wavelengths.", "Sunlight (AM1.5G) offers 27.0 mA/cm² above the band gap of 1.56 eV, of which a film 500 nm thick on a mirror, with no reflection at its front, absorbs 18.6 by direct transitions. With only the radiative loss of a perfect absorber with that gap, a film's efficiency would be 21.4%.", "Spin–orbit coupling, which is left out, narrows the least direct gap by 0.44 eV, and may move the onsets by as much. The absorption at 589 nm could then be much stronger. A solar cell's efficiency could be far from this one."]}, "run_times": {"this_property": ["HSE06 single point with band energies (6 atoms, 75 k-points, bands at 6 k-points): 25 s on 16 vCPUs (Intel Xeon).", "r²SCAN+rVV10 single point with independent-particle optics (6 atoms, 64 k-points, 91 bands, k·p interpolation between the k-points): 39 s on 4 vCPUs (Intel Xeon).", "r²SCAN+rVV10 single point with independent-particle optics (6 atoms, 64 k-points, 1 k-point for the optics, 22 empty bands): 28 s on 4 vCPUs (Intel Xeon).", "Together these used 11 vCPU-minutes."]}}